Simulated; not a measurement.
{"formula": "Cu2FeF9", "space_group": "P-3m1", "property": "magnetic ordering temperature, exchange couplings and magnons", "method": {"name": "r²SCAN+U (U = 3 eV on Cu and 2.5 eV on Fe) fit to collinear orders' energies, with a classical Monte Carlo", "program": "The DFT code and UppASD 6.0.2", "known_error": "On oxides and fluorides with a U it was mostly too low, and came within a quarter of the measured ordering temperature for 7 of 9 in our first test but only 1 of 11 in a second, where it gave 0.1 to 2 times the measured one, and it was far too high for a ferromagnetic iodide."}, "notes": ["The couplings are from the energies of collinear orders, with the relaxed crystal held. 19 runs were made, in cells of up to 24 atoms. The k-meshes have 36 to 72 points.", "The Curie–Weiss temperature is much rougher than an ordering temperature, and can have the wrong sign where couplings compete.", "With a U the couplings and magnons may still be too strong. Classical spins order too low, which can hide that in the temperature.", "The remaining notes are on the crystal's structure and ground state.", "In our tests on five chlorides and bromides, the gap in r²SCAN with a U was up to 1.5 eV too narrow. We have tested no fluoride, whose gap may be several eV too narrow.", "r²SCAN+U can choose the wrong magnetic order, or give one to a crystal that really has none.", "Where Cu is beyond divalent, the gap and the moments can be false: r²SCAN with a U gave both to LaCuO₃, whose films are paramagnetic metals (Wang et al., arXiv:2504.07369, 2025)."], "values": {"neel_temperature_K": null}, "structure": {"cell": {"a": 5.326, "c": 6.52}, "sites": [["Cu", "2d", "1/3", "2/3", 0.3366], ["Fe", "1a", 0, 0, 0], ["F", "3f", 0.5, 0, 0.5], ["F", "6i", 0.1681, 0.8319, 0.1684]], "relaxed_in": "r²SCAN+U (U = 3 eV on Cu and 2.5 eV on Fe)", "starting_structure": "a calculated one, made by putting other elements into a structure from the Materials Project or the Crystallography Open Database and relaxing it with the learned potential PET-OMat"}, "ground_state": {"method": "r²SCAN+U", "program": "dft", "energy_above_hull_meV_per_atom": 32, "magnetic_order": "antiferromagnetic"}, "notes_on_the_results": {"notes": ["Without a U, this fit gave KCuF₃ five times its measured temperature, so with spins on Cu none of the figures below is given as a value.", "They are fitted to E = −Σ J e·e over pairs of unit vectors, so a positive J favours parallel spins. There are 12 couplings, out to 7.6 Å, which take in those of longer bonds. Of the couplings, 4 are too small to tell from none, and taken as none. The fit misses the energies by 2.8 meV per spin, where those energies span 410 meV per spin. The spins are Cu 2.0 and Fe 5.0 μB, by the orders' net moments.", "The chief couplings in meV, each with the first atom's number of such neighbours and how their spins lie: Cu–Cu −73.8 (3 at 3.74 Å, opposed), −3.6 (6 at 5.33 Å, parallel), −4.7 (3 at 5.36 Å, parallel), −4.8 (2 at 6.52 Å, opposed), −4.1 (3 at 7.56 Å, parallel); Cu–Fe −64.8 (3 at 3.78 Å, opposed), −5.4 (3 at 7.52 Å, parallel); Fe–Fe −4.6 (6 at 5.33 Å, parallel).", "All of one atom's couplings add up to: Cu +361, Fe +328 meV. In such a sum each counts as positive where it favours this order. In the model, parallel spins lie 413 meV per spin above this order, with the structure held.", "In the model this order is stable against every small turn, so no spiral, canting or other order lies lower.", "In a classical Monte Carlo (UppASD) it orders at 880 K, against 1360 K in mean field. The Curie–Weiss temperature is −1320 K.", "Magnons, by UppASD's linear spin-wave theory without anisotropy: their band is 356 meV wide, and long waves travel at 51 km/s in the fastest direction and 43 in the slowest.", "With the same couplings, quantum spins that all had one S would have mean-field and Curie–Weiss temperatures (S + 1)/S times as large as these classical ones. But the model's moments differ in size, and if the real spins do too, no such factor holds."]}, "run_times": {"this_property": ["r²SCAN+U single point, 8 runs (spin-polarised): from 13 s (12 atoms, 72 k-points) to 26 s (24 atoms, 36 k-points) on 4 vCPUs (AMD EPYC), summing to 2.3 min.", "r²SCAN+U single point, 11 runs (24 atoms, 36 k-points, spin-polarised): 7 to 26 s each on 16 vCPUs (AMD EPYC), summing to 2.3 min.", "UppASD, classical Heisenberg Monte Carlo temperature scan with the model's ground state and spin waves (6 spins and 64 couplings per cell, supercells of some thousands of spins): 14 s on 16 vCPUs (Intel Xeon).", "Together these used 50 vCPU-minutes."]}}